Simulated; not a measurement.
{"formula": "ScNi4Pt", "space_group": "F-43m", "property": "magnetic ordering temperature, exchange couplings and magnons", "method": {"name": "r²SCAN linear response, with a classical Monte Carlo", "program": "The DFT code and UppASD 6.0.2"}, "notes": ["The spins are turned slightly, with all the electrons free to relax, and the energy is mapped on E = −Σ J e·e over pairs of unit vectors, so a positive J favours parallel spins.", "The Curie–Weiss temperature is much rougher than an ordering temperature, and can have the wrong sign where couplings compete.", "A coupling's neighbours are the number of such pairs that an atom of its first site has, on average.", "The values leave out spin–orbit coupling.", "The remaining notes are on the crystal's structure and ground state.", "r²SCAN can give a metal moments that are too large, or that the real one lacks, and can choose the wrong order."], "caution": "Some of these results are doubtful; see the notes after them.", "structure": {"cell": {"a": 6.711}, "sites": [["Sc", "4a", 0, 0, 0], ["Ni", "16e", 0.6237, 0.6237, 0.6237], ["Pt", "4c", 0.25, 0.25, 0.25]], "relaxed_in": "r²SCAN", "starting_structure": "a calculated one from the Alexandria database"}, "values": {"curie_temperature_K": 257, "mean_field_temperature_K": 363, "curie_weiss_temperature_K": 363, "model_keeps_the_order": true, "magnon_bandwidth_meV": 591, "spin_wave_stiffness_meV_Å2": 474, "exchange_stiffness_pJ_per_m": 4.7, "mean_spins_with_what_they_induce_μB": {"Ni": 0.47}, "chief_couplings": [{"pair": "Ni–Ni", "distance_Å": 2.35, "neighbours": 3, "J_meV": 18.8}, {"pair": "Ni–Ni", "distance_Å": 2.4, "neighbours": 3, "J_meV": 7.5}, {"pair": "Ni–Ni", "distance_Å": 4.11, "neighbours": 12, "J_meV": 0.6}, {"pair": "Ni–Ni", "distance_Å": 4.75, "neighbours": 6, "J_meV": -2.7}, {"pair": "Ni–Ni", "distance_Å": 4.75, "neighbours": 6, "J_meV": 0.2}, {"pair": "Ni–Ni", "distance_Å": 5.29, "neighbours": 6, "J_meV": 1.1}, {"pair": "Ni–Ni", "distance_Å": 6.26, "neighbours": 12, "J_meV": 1.0}]}, "ground_state": {"method": "r²SCAN", "program": "dft", "energy_above_hull_meV_per_atom": 18, "magnetic_order": "ferromagnetic"}, "notes_on_the_results": {"notes": ["In this calculation it is a metal. The moments on Sc (0.15 μB) and Pt (0.11 μB) count as induced, and not as spins. Induced moments are by Hirshfeld's partitioning.", "All of one atom's couplings add up to: Ni +93.8 meV. The model fades them out between 12 and 24 Å, and each sum is of the faded ones, though the chief couplings are given whole.", "In the model this order is stable against every small turn, so no spiral, canting or other order lies lower.", "Moments this small change their size as they turn, which the model leaves out, so the temperatures may be wrong by a factor of two or more.", "The magnons are from linear spin-wave theory without anisotropy. The higher magnons would be broadened by the electrons' spin flips. The model holds these small moments at a fixed size, so its magnons may be far off.", "The response is on a k-mesh of 1,331 points, with a smearing of 0.1 eV.", "A metal's distant couplings converge slowly. In our test on 142 metals of up to 16 atoms, by the force theorem, a k-mesh 1.5 times as fine, with the couplings faded out by 36 Å, changed the mean-field temperature by a median 1%. It changed those stiffnesses and magnon speeds that we would give as values by a median 3%, and one in ten by over 14%, and it reversed the order's stability against small turns in 9 of the metals."]}, "run_times": {"this_property": ["r²SCAN single point (6 atoms, 6×6×6 k-mesh, spin-polarised, light settings): 7 s on 4 vCPUs (AMD EPYC).", "r²SCAN single point with exchange couplings (6 atoms, 11×11×11 k-mesh, spin-polarised): 13 min on 8 vCPUs (Intel Xeon).", "UppASD, classical Heisenberg Monte Carlo temperature scan with the model's ground state and spin waves (4 spins and 6,080 couplings per cell, supercells of some thousands of spins): 11 min on 4 vCPUs (AMD EPYC).", "Together these used 2.5 vCPU-hours."]}}